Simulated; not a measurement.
{"formula": "PtInF7", "space_group": "P2_1/c", "property": "spin–orbit splittings at the band edges", "method": {"name": "r²SCAN with spin–orbit coupling", "program": "dft", "known_error": "In our tests on 11 semiconductors with no atom heavier than tellurium, r²SCAN's split-off energies were typically 5% under the measured ones (in Carrier and Wei, arXiv:cond-mat/0403409), while its gaps are usually too narrow, and its spin splittings have had only one test against measurement (Sakano et al., arXiv:1205.3005)."}, "notes": ["The bands, and so the gap, were made self-consistent with spin–orbit coupling, with no atom moved.", "The crystal has an inversion, which with time reversal keeps every level twofold, so no band's spins are split.", "Coordinates of k are in the reciprocal axes of the conventional cell.", "The remaining notes are on the crystal's structure and ground state.", "In our tests on compounds of Rh, Ir, Pd, Pt or Au with oxygen or a halogen, the gap in r²SCAN was typically 30 to 50% narrower than HSE06's, which may itself be too wide.", "With spin–orbit coupling a gap in r²SCAN is usually too narrow, so it needn't be nearer the real one than the gap without."], "caution": "The crystal's structure or ground state is in some doubt; see the notes after the results.", "values": {"r²SCAN_gap_without_the_coupling_eV": 2.23, "r²SCAN_gap_with_the_coupling_eV": 2.07, "valence_top_at": "Γ", "conduction_bottom_at": "near k = (0.5, 0.48, 0)", "valence_spin_splitting_meV": 0, "valence_spin_splitting_coefficient_α_eV_Å": 0, "conduction_spin_splitting_meV": 0, "conduction_spin_splitting_coefficient_α_eV_Å": 0}, "structure": {"cell": {"a": 8.409, "b": 5.256, "c": 11.623, "beta": 116.78}, "sites": [["Pt", "4e", 0.2293, 0.2326, 0.4571], ["In", "4e", 0.316, 0.7309, 0.2385], ["F", "4e", 0.0285, 0.6921, 0.1347], ["F", "4e", 0.202, 0.0765, 0.0886], ["F", "4e", 0.2081, 0.5417, 0.3598], ["F", "4e", 0.2459, 0.5878, 0.0454], ["F", "4e", 0.241, 0.0484, 0.315], ["F", "4e", 0.4654, 0.1035, 0.7708], ["F", "4e", 0.4856, 0.2545, 0.5474]], "relaxed_in": "r²SCAN", "starting_structure": "a guess, made by putting other elements into another crystal's structure, and relaxing or resizing it with learned potentials"}, "ground_state": {"method": "r²SCAN", "program": "dft", "energy_above_hull_meV_per_atom": 0, "magnetic_order": "none"}, "notes_on_the_results": {"notes": ["Without the coupling, neither edge is a threefold level that lies clear of the other bands, so no split-off energy is given.", "The remaining notes are on the crystal's structure and ground state.", "The ground state's band edges weren't searched for again with spin–orbit coupling, so its gap with that may be too wide."]}, "run_times": {"this_property": ["r²SCAN+SOC single point with band energies (36 atoms, 24 k-points, with a search for the band edges over many further k-points): 34 s on 16 vCPUs (AMD EPYC)."]}}